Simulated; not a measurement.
{"step": "RhCp(CO)* → Rh(Cp)* + CO*", "abbreviations": {"Cp": "cyclopentadienyl, C5H5"}, "face": "RhAl(110)", "about": "Part of a network of reactions for the thermal atomic layer deposition of RhAl on itself. The slab was cut from the crystal at rev-vdW-DF2's lattice (a = 2.990 Å), and is 6.4 Å thick, with its lowest 50% of atoms held and Al and Rh outermost. In rev-vdW-DF2 it had the lowest surface energy of 8 endings of 5 low-index faces that aren't polar, each in its smallest cell, at chemical potentials midway between those of the film's equilibria with its two neighbouring solids. In rev-vdW-DF2's tests of this slab with Cl, CO and an adatom, a finer k-mesh than the energies' moved an energy of adsorption by up to 0.04 eV (2.3%), a wider cell (where the site was the same) by 0.009 eV (0.5%), and more held layers by 0.06 eV (3.7%), where the percentages are of those energies' mean size.", "method": "Plane-wave PAW DFT in our DFT code. rev-vdW-DF2 made the structures and vibrations, from starts that learned potentials proposed, and r²SCAN+rVV10, optB88-vdW and RPBE are single points on those structures. optB88-vdW is close kin to rev-vdW-DF2, so their agreement shows little, and RPBE has no dispersion, so it binds large fragments too weakly. A star marks what is adsorbed. Each fragment is alone in its cell on a clean face, where a film that grows is crowded and rough. Energies are electronic, with no zero-point energy unless they say so. The slab is Al32Rh32, with its lowest 32 atoms held, in a cell of 1.01 nm² by 25 Å, with a dipole correction. Its k-mesh is 2×2 shifted for structures and 3×3 for energies, which are extrapolated from a Gaussian smearing of 0.2 eV. Each energy had a search for lower electronic states. rev-vdW-DF2's also tested for a magnet, and the other methods have spin only where it found one. Wavenumbers are with the slab held still, so by the reduced mass the stretch of a bond to one of its atoms is too low, by up to about half where that atom is much the lighter. Reactants and products are each at their lowest found, and apart, from runs that aren't among those timed here. Atoms count as bonded within 1.22 times the sum of their covalent radii plus 0.1 Å, and hollows of different stacking aren't told apart.", "search": "The learned potential PET-MAD began 18 scans and 40 guesses with the bonds half made, and refined the lowest, which it also tried at 24 other places. Another learned potential climbed from 32 copies of the lowest tops. DFT tried 2 of the lowest paths, and a lower one may exist. Moves between sites and conformers are taken to be faster than the step. One calculator jumped between all these structures, which is the likely cause of any warning on its trajectory's energy.", "known_errors": ["Against 15 barriers of small molecules on Ru, Rh, Ir and NiAl, derived from measurements (three are those of functionals that match molecular beams, one of them RPBE), the mean absolute error was 0.41 eV (46% of the mean size) in rev-vdW-DF2, 0.50 (55%) in r²SCAN+rVV10, 0.35 (39%) in optB88-vdW and 0.16 (18%) in RPBE. On average rev-vdW-DF2 put the 7 from the gas 0.56 eV (77%) too low, the 5 splittings on the surface 0.29 eV (31%) too low and the 3 recombinations 0.28 eV (22%) too high. In rev-vdW-DF2, 29 differences between them of over 0.2 eV (0.87 on average) were 58% off, and 86% had the right sign. So rev-vdW-DF2 missed our pass mark (0.2 eV and 25%, with differences under 50% off and 85% right in sign). RPBE met it. Trends between faces are barely tested. No measured case had a halogen, a precursor or a large ligand, or was on Mo or a silicide.", "In all 26 whole reactions that were checked against tabulated enthalpies (of metal halides, carbonyls and RuO₄), all four methods put the way from the gaseous precursor to the film too far uphill, by a mean 1.6 to 1.9 eV a molecule (47% to 57% of the mean size). Their spread doesn't show this error, and how it's shared among the steps is unknown.", "A random 162 steps were searched again on PET-MAD alone, about three times as hard and from another seed. In rev-vdW-DF2 its top was over 0.1 eV lower (about 14% of a typical barrier) in 24, and that much higher in 11. Only 10 of the lower ones were converged saddles that lead to the products, and those were at most 0.5 eV lower.", "As a test of the program alone, VASP made r²SCAN+rVV10 single points on the same structures for 1099 steps of smaller fragments without spin. Its barriers differed from our DFT code's by a mean 0.004 eV (0.6% of their mean size), and by at most 0.03."], "outcome": "The top is a saddle that was converged on DFT's forces, with a negative curvature along its mode. DFT relaxations from its two sides gave the structures before and after it. Those could stop at 0.05 eV/Å, so either may be a shelf and no true minimum.", "top_above_the_reactants_eV": {"rev-vdW-DF2": 0.5, "r²SCAN+rVV10": 0.51, "optB88-vdW": 0.51, "RPBE": 0.5, "range": "0.01 eV, 2% of their mean size (0.01 eV without RPBE)"}, "reaction_energy_eV": {"rev-vdW-DF2": -0.04, "r²SCAN+rVV10": -0.06, "optB88-vdW": -0.05, "RPBE": -0.23, "range": "0.19 eV, of values near zero (0.02 eV without RPBE)", "signs": "agree"}, "rates": {"about": "By transition-state theory, at kT/h over the highest in free energy of the top and the two sides, with no tunnelling, diffusion or count of equivalent paths. Where two fragments meet, a constant is per site, and is to be multiplied by both coverages. The adsorbate's atoms vibrate harmonically on a rigid slab, with imaginary modes and those under 50 cm⁻¹ raised to that, which understates the entropy of what is loosely bound.", "°C": [200, 300, 400], "forward": {"rev-vdW-DF2_zero_point_change_to_the_top_eV": -0.03, "rev-vdW-DF2_prefactor_over_the_top_at_300_°C_per_s": "6.2e+12", "log10_rate_constant_per_s": {"rev-vdW-DF2": [7.8, 8.7, 9.3], "r²SCAN+rVV10": [7.6, 8.5, 9.2], "optB88-vdW": [7.6, 8.6, 9.2], "RPBE": [7.7, 8.6, 9.3], "range": [0.2, 0.2, 0.1], "range_without_RPBE": [0.2, 0.2, 0.1]}}, "backward": {"rev-vdW-DF2_zero_point_change_to_the_top_eV": -0.03, "rev-vdW-DF2_prefactor_over_the_top_at_300_°C_per_s": "1.2e+12", "log10_rate_constant_per_s": {"rev-vdW-DF2": [6.6, 7.6, 8.3], "r²SCAN+rVV10": [6.2, 7.3, 8.0], "optB88-vdW": [6.4, 7.4, 8.1], "RPBE": [4.5, 5.9, 6.8], "range": [2.1, 1.7, 1.5], "range_without_RPBE": [0.4, 0.3, 0.3]}}}, "in_rev-vdW-DF2": {"apart": {"RhCp(CO)*": "Rh to 2 Al and 2 Rh; C to 1 Rh", "Rh(Cp)*": "Rh to 2 Al and 2 Rh", "CO*": "C to 1 Rh"}, "along_the_path": {"before": {"eV_against_the_top_on_the_structures_mesh": -0.54, "parting_Rh1–C12_Å": 2.03, "bonded": "Rh to 2 Al and 2 Rh; C to 1 Rh"}, "top": {"eV_against_the_top_on_the_structures_mesh": 0.0, "parting_Rh1–C12_Å": 2.92, "bonded": "Rh to 2 Al and 2 Rh; C to 1 Al and 2 Rh"}, "after": {"eV_against_the_top_on_the_structures_mesh": -0.05, "parting_Rh1–C12_Å": 3.22, "bonded": "Rh to 2 Al and 2 Rh; C to 1 Al and 2 Rh"}}, "at_the_top": {"bonds_to_the_slab_Å": {"Rh1–Al(s)": [2.39, 2.44], "Rh1–Rh(s)": [2.78, 2.9], "C12–Rh(s)": [1.94, 2.36], "C12–Al(s)": [2.53]}, "own_bonds_Å": {"Rh1–C2": 2.27, "Rh1–C4": 2.27, "C2–C4": 1.43, "Rh1–C6": 2.21, "C4–C6": 1.43, "Rh1–C8": 2.21, "C6–C8": 1.44, "Rh1–C10": 2.27, "C2–C10": 1.43, "C8–C10": 1.43, "C12–O13": 1.18}, "bader_charge_e": -1.07, "bader_charges_e": {"Rh1": -0.62, "C2": -0.08, "C4": -0.07, "C6": -0.08, "C8": -0.08, "C10": -0.07, "C12": 0.7, "O13": -1.11}, "work_function_eV": {"clean": 5.05, "with_it": 4.53}, "d_band_centre_of_the_bonded_atoms_when_clean_eV": -1.61, "largest_move_of_a_slab_atom_Å": 0.22, "wavenumbers_cm-1": "143i 47 55 64 88 123 126 141 195 285 293 304 332 376 547 553 776 782 798 800 817 873 884 979 995 1034 1036 1097 1243 1320 1323 1394 1404 1815 3139 3141 3151 3154 3162", "structure_Å": "Rh1 0.00 0.00 1.77; C2 -0.78 0.27 3.88; H3 -1.68 0.82 4.12; C4 0.54 0.83 3.81; H5 0.81 1.87 3.99; C6 1.43 -0.22 3.43; H7 2.51 -0.14 3.30; C8 0.66 -1.44 3.31; H9 1.06 -2.42 3.07; C10 -0.70 -1.13 3.61; H11 -1.53 -1.83 3.61; C12 -1.33 2.58 1.52; O13 -1.35 3.04 2.60; Al(s) 0.90 1.40 -0.01; Al(s) -1.07 -1.15 -0.03; Rh(s) -1.77 1.46 0.00; Rh(s) 1.64 -1.10 -0.19; Al(s) -2.80 3.89 -0.09; Rh(s) -0.15 3.80 -0.12"}}, "run_times": ["a search for a fragment's poses with the learned potential PET-MAD (77 atoms): 672 s on 16 vCPUs (Intel Xeon).", "a search for a step's saddles with the learned potential PET-MAD (77 atoms): 1,010 s on 16 vCPUs (Intel Xeon).", "rev-vdW-DF2 search for a saddle and its ends in our DFT code, with the learned potential PET-MAD choosing the steps (77 atoms): 448 s on 16 vCPUs (AMD EPYC).", "rev-vdW-DF2 relaxation of a slab in our DFT code (64 atoms): 21 s on 16 vCPUs (AMD EPYC).", "rev-vdW-DF2 single point on a slab in our DFT code, with a search for lower electronic states, 3 runs (64 to 77 atoms): 12 to 165 s each on 16 vCPUs (AMD EPYC).", "r²SCAN+rVV10 single point on a slab in our DFT code, with a search for lower electronic states, 2 runs (64 to 77 atoms): 72 to 133 s each on 16 vCPUs (AMD EPYC).", "optB88-vdW single point on a slab in our DFT code, with a search for lower electronic states, 2 runs (64 to 77 atoms): 21 to 32 s each on 16 vCPUs (AMD EPYC).", "RPBE single point on a slab in our DFT code, with a search for lower electronic states, 2 runs (64 to 77 atoms): 18 to 48 s each on 16 vCPUs (AMD EPYC, Intel Xeon).", "searches for saddles and their ends with a learned potential, and not DFT (77 atoms): 8 s on one shared H100.", "rev-vdW-DF2 force constants of an adsorbate by finite differences in our DFT code, 3 runs (77 atoms): 256 to 661 s each on 16 vCPUs (AMD EPYC, Intel Xeon)."]}